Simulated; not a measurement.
{"formula": "Ag2HgGeTe2S2", "space_group": "C2", "property": "infrared spectrum", "method": {"name": "r²SCAN+rVV10, from the harmonic vibrations at Γ and the Born charges, with the response to a field in r²SCAN", "program": "dft", "known_error": "In our tests of r²SCAN on 200 measured infrared and Raman lines of 41 crystals, half of the frequencies were within 1.6% and nine in ten within 7%, soft ones worst, but no intensity was compared with a measurement."}, "notes": ["By symmetry, the optical modes are 10A + 11B, seen in both Raman and infrared spectra.", "Only a few kinds of bond are examined in naming a mode's motion, so it may also stretch others.", "The lines are at their harmonic, transverse frequencies. Stability away from Γ wasn't calculated. Intensities are areas, averaged over directions and for a mole of the formula as it's written. A relative one has the largest as 100. Brackets give the direction of the field that is absorbed. Only the main shares of the kinetic energy are given.", "The values leave out spin–orbit coupling.", "The remaining notes are on the crystal's structure and ground state.", "r²SCAN+rVV10 puts Cu's and Ag's filled d levels too high, so such a compound's gap is typically 0.6 to 1.1 eV too narrow, and can close.", "With spin–orbit coupling a gap in r²SCAN+rVV10 is usually too narrow, so it needn't be nearer the real one than the gap without."], "caution": "Some of these results are doubtful; see the notes after them.", "values": {"infrared_active_lines": 21, "strongest_line_cm-1": 366, "its_intensity_km_per_mol": 489, "total_intensity_km_per_mol": 1941, "highest_polar_longitudinal_frequency_cm-1": 382, "lines": [{"frequency_cm-1": 22, "symmetry": "B (⊥ b)", "relative_intensity": 1, "raman_active": true, "kinetic_energy": "Hg 49%, Ag 30%, Te 18%"}, {"frequency_cm-1": 27, "symmetry": "A (∥ b)", "relative_intensity": 0, "raman_active": true, "kinetic_energy": "Ag 48%, Hg 32%, Te 18%"}, {"frequency_cm-1": 40, "symmetry": "A (∥ b)", "relative_intensity": 4, "raman_active": true, "kinetic_energy": "Ag 64%"}, {"frequency_cm-1": 40, "symmetry": "B (⊥ b)", "relative_intensity": 0, "raman_active": true, "kinetic_energy": "Hg 50%, Te 23%"}, {"frequency_cm-1": 54, "symmetry": "B (⊥ b)", "relative_intensity": 3, "raman_active": true, "kinetic_energy": "Ag 77%"}, {"frequency_cm-1": 60, "symmetry": "A (∥ b)", "relative_intensity": 0, "raman_active": true, "kinetic_energy": "Ag 80%"}, {"frequency_cm-1": 91, "symmetry": "B (⊥ b)", "relative_intensity": 3, "raman_active": true, "kinetic_energy": "Ag 51%, Te 27%"}, {"frequency_cm-1": 95, "symmetry": "A (∥ b)", "relative_intensity": 14, "raman_active": true, "kinetic_energy": "Te 36%, Ag 34%, Hg 20%"}, {"frequency_cm-1": 116, "symmetry": "B (⊥ b)", "relative_intensity": 22, "raman_active": true, "kinetic_energy": "Ag 32%, Te 29%, Hg 17%"}, {"frequency_cm-1": 128, "symmetry": "A (∥ b)", "relative_intensity": 4, "raman_active": true, "kinetic_energy": "Te 75%, Ag 16%"}, {"frequency_cm-1": 128, "symmetry": "B (⊥ b)", "relative_intensity": 4, "raman_active": true, "kinetic_energy": "Te 65%, Ag 17%"}, {"frequency_cm-1": 133, "symmetry": "A (∥ b)", "relative_intensity": 0, "raman_active": true, "kinetic_energy": "Te 79%"}, {"frequency_cm-1": 155, "symmetry": "B (⊥ b)", "relative_intensity": 4, "raman_active": true, "kinetic_energy": "Te 44%, Ge 24%"}, {"frequency_cm-1": 185, "symmetry": "A (∥ b)", "relative_intensity": 0, "raman_active": true, "kinetic_energy": "Ge 44%, Te 40%"}, {"frequency_cm-1": 210, "symmetry": "B (⊥ b)", "relative_intensity": 8, "raman_active": true, "kinetic_energy": "S 89%"}, {"frequency_cm-1": 215, "symmetry": "B (⊥ b)", "relative_intensity": 5, "raman_active": true, "kinetic_energy": "Ge 50%, Te 26%, S 20%"}, {"frequency_cm-1": 240, "symmetry": "B (⊥ b)", "relative_intensity": 80, "raman_active": true, "kinetic_energy": "S 69%, Ge 22%"}, {"frequency_cm-1": 242, "symmetry": "A (∥ b)", "relative_intensity": 25, "raman_active": true, "kinetic_energy": "S 92%"}, {"frequency_cm-1": 243, "symmetry": "A (∥ b)", "relative_intensity": 20, "raman_active": true, "kinetic_energy": "S 82%, Ag 16%"}, {"frequency_cm-1": 335, "symmetry": "A (∥ b)", "relative_intensity": 99, "raman_active": true, "kinetic_energy": "S 82%, Ge 18%", "motion": "stretches Ge–S"}, {"frequency_cm-1": 366, "symmetry": "B (⊥ b)", "relative_intensity": 100, "raman_active": true, "kinetic_energy": "S 67%, Ge 33%", "motion": "stretches Ge–S"}]}, "structure": {"cell": {"a": 13.286, "b": 5.929, "c": 5.912, "beta": 114.69}, "sites": [["Ag", "4c", 0.245, 0, 0.3191], ["Hg", "2a", 0, 0.4226, 0], ["Ge", "2b", 0, 0.9197, 0.5], ["Te", "4c", 0.139, 0.1829, 0.8427], ["S", "4c", 0.1063, 0.7268, 0.3582]], "relaxed_in": "r²SCAN+rVV10", "starting_structure": "a calculated one from the Open Quantum Materials Database"}, "ground_state": {"method": "r²SCAN+rVV10", "program": "dft", "energy_above_hull_meV_per_atom": 47, "magnetic_order": "none"}, "notes_on_the_results": {"notes": ["The second strongest line, at 335 cm⁻¹, is 99% as strong as the strongest, so a small error could make them change places.", "The Born charges, as means over directions and each element's atoms, are 1.12 for Ag, 2.76 for Hg, 2.82 for Ge, −1.42 for Te and −2.49 for S. A line's dipole needn't follow from the mean Born charges, since their principal values run from 2.10 to 3.23 for Hg, from −2.12 to −0.63 for Te and from −3.88 to −1.50 for S."]}, "run_times": {"this_property": ["r²SCAN+rVV10 finite-difference Γ-point phonons with their ground state (8 atoms, 200 k-points): 3.4 min on 16 vCPUs (AMD EPYC).", "r²SCAN DFPT permittivity and Born charges with their ground state (8 atoms, 200 k-points, further k-points of its own for the field's response): 2.1 min on 16 vCPUs (Intel Xeon).", "Together these used 88 vCPU-minutes."]}}